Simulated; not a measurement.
{"formula": "As2O3", "space_group": "P2_1/c", "property": "Seebeck coefficient against doping and temperature", "of": {"carriers": "holes"}, "method": {"name": "Boltzmann equation at a constant relaxation time, on HSE06's bands with spin–orbit coupling, as our own script fitted them to its levels and r²SCAN's", "program": "The DFT code and BoltzTraP2 26.3.1", "known_error": "In our only tests with gaps over 1 eV in r²SCAN, on three oxides and TiCoSb, whose gaps reach 2.2 eV, it fell short of all 14 measured coefficients, typically by a third. Our checks add no k-points between the lines that a note describes, so a value can occasionally be off by several times what they show, above all where many bands cross near an edge, as in a supercell."}, "notes": ["Each mass is that of one parabolic band with as many holes and the same conductivity or Seebeck coefficient.", "The values without an axis are for grains of all orientations side by side. In so low a symmetry the axes are the conductivity's principal ones, which are found anew at each doping and temperature.", "While one sign of carrier conducts, the coefficient depends on how the relaxation time changes with energy, and not on its length. The second set of values has scattering in proportion to the density of states, which in doped crystals missed measurements by more, nearly always falling short, and sometimes had the wrong sign.", "The highest power factor is sought among the dopings of 10¹⁷ to 10²¹ per cm³ that give the coefficient the carriers' own sign, and leave the Fermi level within 0.5 eV of the gap.", "Doping only moves the Fermi level in the static crystal's bands, which is crude at 10²¹ per cm³. Phonon drag and polarons are left out, and whether the crystal can be so doped or so heated isn't calculated.", "The remaining notes are on the crystal's structure and ground state.", "A real form can lie above another if it is made at high pressure or temperature. DFT can also misrank two forms, as r²SCAN puts rutile above anatase, and hcp Co above bcc.", "The gap in r²SCAN+rVV10 is typically 20 to 30% too narrow, by our tests."], "caution": "The crystal's structure or ground state is in some doubt; see the notes after the results.", "structure": {"cell": {"a": 8.027, "b": 4.553, "c": 10.67, "beta": 124.91}, "sites": [["As", "4e", 0.0542, 0.2282, 0.3755], ["As", "4e", 0.4208, 0.673, 0.3057], ["O", "4e", 0.0958, 0.611, 0.8145], ["O", "4e", 0.1675, 0.6377, 0.1314], ["O", "4e", 0.4606, 0.0525, 0.2865]], "relaxed_in": "r²SCAN+rVV10", "starting_structure": "a measured one from the Crystallography Open Database"}, "values": {"net_doping_per_cm3": [1e+18, 1e+19, 1e+20, 1e+21], "seebeck_coefficient_microvolt_per_K": {"300 K": [550, 354, 169, 48], "600 K": [643, 445, 252, 90], "900 K": [695, 496, 301, 122]}, "seebeck_coefficient_with_scattering_by_density_of_states_microvolt_per_K": {"300 K": [502, 306, 126, 21], "600 K": [589, 391, 200, 53], "900 K": [640, 442, 248, 81]}, "seebeck_coefficient_by_axis_microvolt_per_K": {"best conducting": {"300 K": [552, 355, 171, 54], "600 K": [648, 450, 258, 99], "900 K": [703, 505, 309, 131]}, "second": {"300 K": [545, 348, 163, 52], "600 K": [631, 434, 241, 91], "900 K": [691, 493, 299, 122]}, "third": {"300 K": [554, 357, 173, 34], "600 K": [647, 449, 254, 72], "900 K": [685, 487, 288, 105]}}, "conductivity_over_relaxation_time_1e18_per_ohm_m_s": {"300 K": [0.018, 0.18, 1.8, 15], "600 K": [0.017, 0.17, 1.6, 14], "900 K": [0.015, 0.15, 1.5, 13]}, "conductivity_over_relaxation_time_by_axis_1e18_per_ohm_m_s": {"best conducting": {"300 K": [0.023, 0.23, 2.2, 20], "600 K": [0.022, 0.22, 2.1, 20], "900 K": [0.02, 0.2, 2.0, 19]}, "second": {"300 K": [0.017, 0.17, 1.6, 13], "600 K": [0.015, 0.15, 1.4, 12], "900 K": [0.013, 0.13, 1.3, 12]}, "third": {"300 K": [0.014, 0.14, 1.4, 11], "600 K": [0.013, 0.13, 1.3, 10], "900 K": [0.012, 0.12, 1.2, 9.3]}}, "fermi_level_below_the_valence_band_top_eV": {"300 K": [-0.1, -0.04, 0.04, 0.21], "600 K": [-0.26, -0.14, -0.01, 0.19], "900 K": [-0.44, -0.26, -0.07, 0.17]}, "conductivity_mass_in_electron_masses": {"300 K": [1.6, 1.6, 1.6, 1.9], "600 K": [1.7, 1.7, 1.7, 2.0], "900 K": [1.9, 1.9, 1.9, 2.1]}, "seebeck_mass_in_electron_masses": {"300 K": [1.6, 1.6, 1.6, 1.6], "600 K": [1.6, 1.6, 1.6, 1.6], "900 K": [1.6, 1.6, 1.6, 1.5]}, "highest_power_factor_over_relaxation_time_1e10_W_per_m_K2_s": {"300 K": 5.2, "600 K": 14, "900 K": 21}, "doping_at_that_power_factor_per_cm3": {"300 K": 2e+20, "600 K": 4e+20, "900 K": 6e+20}, "seebeck_coefficient_at_that_power_factor_microvolt_per_K": {"300 K": 130, "600 K": 145, "900 K": 160}, "gap_of_these_bands_eV": 4.45}, "ground_state": {"method": "r²SCAN+rVV10", "program": "dft", "energy_above_hull_meV_per_atom": 7, "magnetic_order": "none"}, "notes_on_the_results": {"notes": ["The bands are r²SCAN's, corrected by a fit to HSE06's own levels at 36 k-points. Near the edges the fit misses a point that is left out of it by about 2 meV, on average.", "The bands have a gap of 4.45 eV, against a gap of 3.68 eV in r²SCAN with spin–orbit coupling.", "Within 0.3 eV of their top, the valence bands have maxima at Γ (one valley).", "The sums count the calculated bands' states within 1.2 eV of the band edges, with BoltzTraP2's limit on the Fermi function's argument (fd._FD_XMAX) set to 60. For the second set, our script finds the mean squared velocity at each energy in bins of 0.005 meV, on up to eight randomly shifted k-meshes.", "BoltzTraP2 interpolated the bands from 666 k-points that symmetry leaves distinct, and misses further points near the edges by about 1 meV. The crystal's lattice planes lie up to 8.7 Å apart, so each k-point near a band edge was put on a line of 12 across the zone, at right angles to those planes. As a check, the sums were repeated with lines of half as many, and with a Fourier series that is smoother from one line to the next, each time with other random shifts. That changes the given tables of Seebeck coefficients and conductivities by 5% or less, with a coefficient's size taken as at least 86 μV/K and at most 500.", "The remaining notes are on the crystal's structure and ground state.", "The crystal lies 7 meV per atom above another structure of this formula, a measured one (COD 9009693) in space group P2_1/c too but with its atoms arranged differently."]}, "run_times": {"this_property": ["r²SCAN single point, 2 runs (20 atoms): 7 s (32 k-points) and 23 s (120 k-points) on 4 vCPUs.", "r²SCAN single point with band energies (20 atoms, 32 k-points, bands at 93 k-points): 8 s on 16 vCPUs (AMD EPYC).", "r²SCAN single point with band energies (20 atoms, 32 k-points, bands at 28 k-points): 29 s on 4 vCPUs (Intel Xeon Platinum 8488C).", "r²SCAN+SOC single point with band energies, 8 runs (20 atoms, 32 k-points): from 14 s (bands at 6 k-points) to 51 s (bands at 78 k-points) on 16 vCPUs (AMD EPYC), summing to 4.2 min.", "Gaussian-process model of a hybrid's correction to the bands, 3 runs: 1 to 2 s each on 4 vCPUs (AMD EPYC), summing to 4 s.", "HSE06+SOC single point with band energies, 3 runs (20 atoms, 12 k-points, light settings): from 73 s (bands at 9 k-points) to 1.7 min (bands at 12 k-points) on 32 vCPUs (AMD EPYC), summing to 4.3 min.", "r²SCAN+SOC single point with band energies, 6 runs (20 atoms, 32 k-points, bands at 68 k-points): 50 s to 4.1 min each on 16 vCPUs (Intel Xeon), summing to 9.2 min.", "BoltzTraP2, band interpolation and Boltzmann transport, 3 runs (20 atoms, 10 bands): from 12 s (380 irreducible k-points) to 14 s (666 irreducible k-points) on 4 vCPUs (AMD EPYC), summing to 38 s.", "BoltzTraP2, band interpolation and search for valleys (20 atoms, 10 bands, 264 irreducible k-points): 3 s on 4 vCPUs (AMD EPYC).", "Together these used 6.0 vCPU-hours."]}}